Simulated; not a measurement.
{"formula": "LaB6", "space_group": "Pm-3m", "property": "the elastic constants, and the bulk, shear and Young's moduli", "method": {"name": "small strains, starting from the crystal as relaxed in r²SCAN", "program": "VASP 6.6.1", "run_in": "r²SCAN", "as_run": ["VASP strained the relaxed crystal, in r²SCAN."], "in_general": "The cell is strained slightly along each independent direction, its atoms are relaxed, and the elastic constants are read from the stresses, in the ground state's own method and magnetic order. The moduli are Hill's means for a dense polycrystal at 0 K. They say how a perfect crystal gives at first, and nothing of when it yields or breaks. Our DFT code, VASP or ABINIT gives the forces and stresses, and our own scripts fit the constants to them. Outside our DFT code they also relax the atoms, and they correct VASP's stress for its cutoff."}, "notes": ["VASP strained the relaxed crystal, in r²SCAN."], "structure": {"cell": {"a": 4.152}, "sites": [["La", "1a", 0, 0, 0], ["B", "6f", 0.1999, 0.5, 0.5]], "relaxed_in": "r²SCAN", "starting_structure": "a measured one from the Crystallography Open Database"}, "values": {"bulk_modulus_in_GPa": 180, "shear_modulus_in_GPa": 139, "Young's_modulus_in_GPa": 332}, "notes_on_the_results": {"notes": ["Elastic constants in GPa (atoms relaxed under strains of about 2%): C₁₁ = 491, C₁₂ = 24.2, C₄₄ = 97.3.", "A polycrystal, by Hill's mean: bulk modulus 180 GPa, shear modulus 139 GPa, Young's modulus 332 GPa, Poisson's ratio 0.19."]}, "run_times": {"this_calculation": ["The learned potential PET-OMat, finite-difference Hessian to precondition DFT's relaxation, 2 runs (7 atoms): 13 to 14 s each on 4 vCPUs (AMD EPYC).", "VASP, r²SCAN relaxation in a fixed cell for the elastic constants, 2 runs (7 atoms, 16×16×16 k-mesh, 3 steps): 5.0 to 6.3 min each on 16 vCPUs.", "Together these used 3.1 vCPU-hours."]}}